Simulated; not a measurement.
{"formula": "NiSi2", "space_group": "Fm-3m", "property": "core-level binding energy in X-ray photoemission", "of": {"line": "Ni 2p3/2"}, "method": {"name": "HSE06 without the valence electrons' spin–orbit coupling, with a core electron lifted to the Fermi level on one atom in a supercell of 24 atoms, and the valence electrons relaxed (ΔSCF)", "program": "dft", "known_error": "In our tests without moments, this calculation in HSE06 put 15 measured lines of elements past Ti too low by 0.4 to 2.8 eV, so only differences between one element's crystals should be set against measurements."}, "notes": ["The energies are the calculation's own, with no measured line to set their scale. In the supercell, the DFT code's search for a lower state of the electrons was off. Satellites, vibrations and surfaces are left out."], "structure": {"cell": {"a": 5.384}, "sites": [["Ni", "4a", 0, 0, 0], ["Si", "8c", 0.25, 0.25, 0.25]], "relaxed_in": "r²SCAN", "starting_structure": "a measured one from the Crystallography Open Database"}, "values": {"binding_energy_from_the_fermi_level_eV": 852.51, "counted_from": "the Fermi level"}, "ground_state": {"method": "r²SCAN", "program": "dft", "energy_above_hull_meV_per_atom": 0, "magnetic_order": "none"}, "notes_on_the_results": {"notes": ["The same calculation in plain r²SCAN gives 857.80 eV. Part of that difference is the core's own, and alike in all of the element's crystals.", "The energies include +0.09 eV, by which a finer search of the k-points moves their zero in the ground state's own functional."]}, "run_times": {"this_property": ["HSE06 single point (3 atoms, 8×8×8 k-mesh): 12 s on 16 vCPUs (AMD EPYC).", "HSE06 ΔSCF core-level binding energy from a ground state and a spin-polarised core-hole run (24 atoms, 4×4×4 k-mesh): 2.3 min on 16 vCPUs (AMD EPYC).", "r²SCAN single point (3 atoms, 8×8×8 k-mesh): 5 s on 4 vCPUs (AMD EPYC).", "r²SCAN ΔSCF core-level binding energy from a ground state and a spin-polarised core-hole run (24 atoms, 4×4×4 k-mesh): 17 s on 16 vCPUs (AMD EPYC).", "Together these used 45 vCPU-minutes."]}}